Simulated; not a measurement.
{"formula": "TiCo3Al2", "space_group": "Cmmm", "property": "orbital make-up of the electronic states", "method": {"name": "r²SCAN, with Löwdin's projections of the states", "program": "our DFT code", "known_error": "In our tests on 61 crystals, our DFT code and VASP agreed within 0.05 eV on a centre and 1 point on a share nine times in ten, but another choice of orbitals often changes a share by 10 to 60% of itself, and typically moves a centre by 0.1 eV, or by 0.3 for an early metal's d and 0.7 for a metal's p."}, "notes": ["Our DFT code projects the states on free atoms' orbitals, made orthogonal by Löwdin's method, and our own script averages over energy, so counts and shares are approximate.", "A shell's centre is the mean energy of the middle 80% of its filled states, over all its element's atoms, and its marks are the means around their 10% and 90% points. Its count includes its share of the bonds, so a formally empty shell has one too.", "Energies are from the Fermi level, and states are counted down to −12 eV, or −17 for Ti 3d and Al 3p. A shell may have gaps between its marks, so its centre is a mean and needn't be a level. Weight in a distant band can pull a mark far out, and the centre too.", "Densities of states are of both spins, and are converged to about 5%, except beside narrow peaks and in dips. Those at the Fermi level are averaged over about 0.1 eV, so beside a steep edge they take in its tail.", "The rest of the states lies in shells that aren't named, such as most elements' outer s, or in no orbital, as between the atoms. Most metals' empty p shells aren't projected on, so their neighbours' counts and shares take in part of that weight.", "The remaining notes are on the crystal's structure and ground state.", "r²SCAN puts the magnetic metals Cr, Fe and Co too low in energy beside many of their compounds, so one that has been made can seem unstable, most of all where that element is among its competing phases.", "r²SCAN can give a metal moments that are too large, or that the real one lacks, and can choose the wrong order."], "values": {"filled_shells": {"Ti 3d": {"electrons_per_atom": 2.9, "centre_eV": -2.62, "lower_mark_eV": -4.7, "upper_mark_eV": -1.0}, "Co 3d": {"electrons_per_atom": 8.0, "centre_eV": -2.3, "lower_mark_eV": -4.0, "upper_mark_eV": -1.2}, "Al 3p": {"electrons_per_atom": 2.5, "centre_eV": -4.08, "lower_mark_eV": -7.6, "upper_mark_eV": -1.4}}, "states_at_the_fermi_level_per_eV_per_atom": 0.27, "mean_states_per_eV_per_atom_in_ranges_from_the_fermi_level": {"−1.5 to 0 eV": 0.75, "−0.3 to 0 eV": 0.27, "0 to 0.3 eV": 0.29, "0 to 1.5 eV": 0.69}, "shares_at_the_fermi_level_percent": {"Co 3d": 48, "Ti 3d": 20, "Al 3p": 17, "the rest": 15}, "states_at_the_fermi_level_per_eV_per_atom_of_its_element": {"Ti 3d": 0.32, "Co 3d": 0.26, "Al 3p": 0.14}}, "structure": {"cell": {"a": 4.127, "b": 12.394, "c": 5.651}, "sites": [["Ti", "4i", 0, 0.1622, 0], ["Co", "4k", 0, 0, 0.2543], ["Co", "8n", 0, 0.3325, 0.2497], ["Al", "2b", 0.5, 0, 0], ["Al", "2c", 0.5, 0, 0.5], ["Al", "4j", 0, 0.1674, 0.5]], "relaxed_in": "r²SCAN", "starting_structure": "a calculated one from the Alexandria database"}, "ground_state": {"method": "r²SCAN", "program": "our DFT code", "energy_above_hull_meV_per_atom": 45, "magnetic_order": "antiferromagnetic"}, "notes_on_the_results": {"notes": ["Within 1.5 eV of the Fermi level the density of states, per eV and atom and averaged over about 0.1 eV, is highest (2.23) at the lower end of that range. Within 1.5 eV of the Fermi level it is lowest (0.26) at −0.25 eV."]}, "run_times": {"this_property": ["Our DFT code, r²SCAN single point with density of states (12 atoms, 567 k-points, 3,468-point k-mesh for the density of states, spin-polarised): 2.1 min on 16 vCPUs (AMD EPYC)."]}}